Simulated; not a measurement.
{"formula": "TlCuHfSe3", "space_group": "Cmcm", "property": "electronic permittivity and Born charges", "method": {"name": "HSE06 perturbation theory, with the ions held, on the structure from r²SCAN", "program": "dft", "known_error": "In our tests of HSE06 on 19 crystals without moments, the electronic permittivity was typically 2% from the measured one, and at worst 35% too low."}, "notes": ["The indices and the reflectance, at normal incidence, hold well below the gap and above the vibrations, and the polarisability is by Clausius and Mossotti's relation. A single permittivity is a mean over directions, and the single index and the reflectance follow from the mean electronic permittivity. The principal indices are listed lowest first, and the birefringence is their spread.", "Tensors have x along a and y in the plane of a and b, and a Born tensor is that of the atom at its site's listed position, with a row for each direction of the field. An element's sites are numbered in the structure's order.", "The structure's stability wasn't tested in HSE06.", "The values leave out spin–orbit coupling.", "The remaining notes are on the crystal's structure and ground state.", "r²SCAN puts Cu's and Ag's filled d levels too high, so such a compound's gap is typically 0.6 to 1.1 eV too narrow, and can close."], "caution": "Some of these results are doubtful; see the notes after them.", "values": {"electronic_permittivity": 9.38, "refractive_index": 3.06, "principal_refractive_indices": [2.826, 3.15, 3.198], "birefringence": 0.372, "reflectance_below_the_gap": 0.258, "electronic_polarisability_Å3_per_formula_unit": 25.2, "electronic_permittivity_tensor": [[9.92, 0, 0], [0, 7.98, 0], [0, 0, 10.2]], "born_charges_e": [{"site": "Tl", "mean": 2.37, "tensor": [[1.9, 0, 0], [0, 3.24, 0], [0, 0, 1.96]]}, {"site": "Cu", "mean": 0.23, "tensor": [[0.3, 0, 0], [0, 0.36, 0], [0, 0, 0.01]]}, {"site": "Hf", "mean": 5.86, "tensor": [[7.23, 0, 0], [0, 3.07, -0.42], [0, -0.19, 7.28]]}, {"site": "Se1", "mean": -2.76, "tensor": [[-1.51, 0, 0], [0, -1.88, 0], [0, 0, -4.91]]}, {"site": "Se2", "mean": -2.84, "tensor": [[-3.96, 0, 0], [0, -2.4, 0.17], [0, 0.63, -2.18]]}]}, "structure": {"cell": {"a": 3.848, "b": 14.698, "c": 10.142}, "sites": [["Tl", "4c", 0, 0.2516, 0.25], ["Cu", "4c", 0, 0.5375, 0.25], ["Hf", "4a", 0, 0, 0], ["Se", "4c", 0, 0.9355, 0.25], ["Se", "8f", 0, 0.3758, 0.549]], "relaxed_in": "r²SCAN", "starting_structure": "a calculated one from the Materials Project"}, "ground_state": {"method": "r²SCAN", "program": "dft", "energy_above_hull_meV_per_atom": 0, "magnetic_order": "none"}, "notes_on_the_results": {"notes": ["Those differ slightly, which adds to the error of any difference between the runs, and can by itself fail a check.", "The field's first k-mesh was too coarse, so HSE06's response is from a finer one.", "Where the gap without exact exchange is narrow or closed, as it is here, HSE06's electronic permittivity can be far off."]}, "run_times": {"this_property": ["HSE06 single point (12 atoms, 48 k-points): 57 s on 16 vCPUs (Intel Xeon).", "HSE06 DFPT permittivity and Born charges with their ground state (12 atoms, 48 k-points): 50 min on 32 vCPUs (Intel Xeon).", "r²SCAN DFPT permittivity and Born charges with their ground state (12 atoms, 48 k-points): 4.9 min on 16 vCPUs (Intel Xeon).", "r²SCAN DFPT permittivity and Born charges with their ground state (12 atoms, 144 k-points, further k-points of its own for the field's response): 1.9 min on 16 vCPUs (AMD EPYC).", "HSE06 DFPT permittivity and Born charges with their ground state (12 atoms, 108 k-points, further k-points of its own for the field's response): 22 min on 32 vCPUs (Intel Xeon).", "Together these used 41 vCPU-hours."]}}